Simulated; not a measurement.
{"formula": "Ca2O(OH)2", "space_group": "P-3m1", "property": "relaxed structure and formation energy", "method": {"name": "r²SCAN+rVV10", "program": "dft", "known_error": "On layered crystals in our tests, it missed measured formation enthalpies by 0.08 eV per atom and volumes by 1.9% on average. Its competing phases and elements may have used any of our builds. Put on one zero, their energies agreed within 0.13 meV per atom in nine of ten, but about one magnetic run in fifty ended in another state."}, "notes": ["A learned potential took the relaxation's first steps, and DFT finished it. No distortion of lower symmetry was looked for, except any that an order of spins or orbitals brings, so the crystal may be unstable against one.", "The hull is built from a list of measured and predicted phases of these elements, in the same method. Most of those were relaxed by a learned potential and then loosely by DFT, which in a few left the potential's cell as it was.", "The formation energy leaves out zero-point energy, which matters with so much hydrogen.", "A label such as O1 counts that element's sites, in the structure's order.", "The formation energy is relative to fcc Ca, O₂ molecules and H₂ molecules.", "Our list of phases has no other structure of this formula, so none was compared.", "The gap in r²SCAN+rVV10 is typically 20 to 30% too narrow, by our tests."], "values": {"formation_energy_eV_per_atom": -2.374, "energy_above_hull_meV_per_atom": 29, "cohesive_energy_eV_per_atom": 4.9, "band_gap_eV": 4.56, "gap_is_direct": true, "least_direct_gap_eV": 4.56, "density_g_per_cm3": 2.64, "volume_Å3_per_atom": 11.72, "magnetic_order": "none", "dimensions_of_bonding": 2, "is_polar": false, "nearest_neighbours_Å": {"O–H": 0.96, "Ca–O": 2.32}, "neighbours": {"Ca": "6 O (3 at 2.32 and 3 at 2.43 Å) [CaO₆ octahedron, angles 86 to 97°]", "O1": "6 Ca at 2.43 Å", "O2": "1 H at 0.96 Å and 3 Ca at 2.32 Å", "H": "1 O at 0.96 Å, facing 3 O at 2.70 Å (O–H···O 132°)"}, "shortest_distances_of_other_pairs_Å": {"Ca–Ca": 3.4}, "lowest_mixture_of_other_formulas": [{"formula": "Ca(OH)2", "space_group": "P-3m1", "share_of_atoms": 0.714, "formation_energy_eV_per_atom": -2.052, "structure_is_from": "the Materials Project"}, {"formula": "CaO", "space_group": "Fm-3m", "share_of_atoms": 0.286, "formation_energy_eV_per_atom": -3.28, "structure_is_from": "the Materials Project"}], "energy_above_that_mixture_meV_per_atom": 29}, "structure": {"cell": {"a": 3.467, "c": 7.879}, "sites": [["Ca", "2d", "1/3", "2/3", 0.1741], ["O", "1a", 0, 0, 0], ["O", "2d", "1/3", "2/3", 0.6762], ["H", "2d", "1/3", "2/3", 0.5542]], "relaxed_in": "r²SCAN+rVV10", "before_relaxation": {"source": "a calculated one, made by putting other elements into a structure from the Materials Project or the Crystallography Open Database and relaxing it with the learned potential PET-OMat", "space_group": "P-3m1", "cell": {"a": 3.532, "c": 8.173}, "sites": [["Ca", "2d", "1/3", "2/3", 0.1688], ["O", "1a", 0, 0, 0], ["O", "2d", "1/3", "2/3", 0.6877], ["H", "2d", "1/3", "2/3", 0.569]]}}, "notes_on_the_results": {"notes": ["Through its 6 O, Ca shares edges with 9 Ca, and corners with 3 Ca (Ca–O–Ca 180°).", "The strongest bonds, judged by their lengths, form layers, and the shortest contact between those is H–H at 2.18 Å. Between atoms other than H it is O–O at 3.42 Å.", "The relaxed crystal is itself among the listed phases, one from Alexandria.", "No moments survive from a start with parallel spins.", "The band gap is direct, at Γ."]}, "run_times": {"relaxation_and_ground_state": ["r²SCAN+rVV10 single point (7 atoms, 144 k-points, spin-polarised): 7 s on 4 vCPUs (Intel Xeon).", "r²SCAN+rVV10 relaxation (7 atoms, 144 k-points, 8 steps): 9 s on 4 vCPUs (Intel Xeon).", "r²SCAN+rVV10 relaxation (7 atoms, 540 k-points, 2 steps): 3 s on 16 vCPUs (AMD EPYC).", "r²SCAN+rVV10 single point with band energies, 2 runs (7 atoms, 144 k-points): 4 s (bands at 4 k-points) and 10 s (bands at 100 k-points) on 4 vCPUs (Intel Xeon).", "Together these used 2.8 vCPU-minutes."]}}